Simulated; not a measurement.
{"formula": "Pt9Ag3B5", "space_group": "P-62m", "property": "relaxed structure and formation energy", "method": {"name": "r²SCAN", "program": "our DFT code", "known_error": "On alloys and other crystals with few anions or none in our tests, it missed measured formation enthalpies by 0.05 eV per atom and volumes by 1.5% on average. Its competing phases and elements may have used any of our builds. Put on one zero, their energies agreed within 0.13 meV per atom in nine of ten, but about one magnetic run in fifty ended in another state."}, "notes": ["A learned potential took the relaxation's first steps, and DFT finished it. No distortion of lower symmetry was looked for, except any that an order of spins or orbitals brings, so the crystal may be unstable against one.", "The values with spin–orbit coupling rest on a further run, with no atom moved. All the others leave it out. In our tests on six compounds, our DFT code and VASP differed by 0.01 eV per atom on average in the coupling's effect on the formation energy.", "The hull is built from a list of measured and predicted phases of these elements, in the same method. Most of those were relaxed by a learned potential and then loosely by DFT, which in a few left the potential's cell as it was.", "In our tests the cohesive energies of 22 transition metals missed by 0.4 eV per atom on average, and a compound carries its elements' errors in proportion.", "The states at the Fermi level are averaged over about 0.1 eV.", "A label such as Pt1 counts that element's sites, in the structure's order.", "The formation energy is relative to fcc Pt, fcc Ag and α-rhombohedral B.", "Our list of phases has no other structure of this formula, so none was compared."], "structure": {"cell": {"a": 9.462, "c": 2.864}, "sites": [["Pt", "3f", 0.1701, 0, 0], ["Pt", "6k", 0.2028, 0.7435, 0.5], ["Ag", "3f", 0.4599, 0, 0], ["B", "2c", "1/3", "2/3", 0], ["B", "3g", 0.8026, 0, 0.5]], "relaxed_in": "r²SCAN", "before_relaxation": {"source": "a guess, made by putting other elements into another crystal's structure, and relaxing or resizing it with learned potentials", "space_group": "P-62m", "cell": {"a": 9.459, "c": 2.863}, "sites": [["Pt", "3f", 0.1707, 0, 0], ["Pt", "6k", 0.2117, 0.754, 0.5], ["Ag", "3f", 0.4755, 0, 0], ["B", "2c", "1/3", "2/3", 0], ["B", "3g", 0.7973, 0, 0.5]]}}, "values": {"formation_energy_eV_per_atom": -0.149, "energy_above_hull_meV_per_atom": 78, "cohesive_energy_eV_per_atom": 5.48, "band_gap_eV": 0.0, "states_at_fermi_level_per_eV_per_atom": 0.22, "unenhanced_sommerfeld_coefficient_mJ_per_K2_per_mol_of_atoms": 0.53, "density_g_per_cm3": 15.95, "volume_Å3_per_atom": 13.06, "magnetic_order": "none", "formation_energy_with_spin_orbit_eV_per_atom": -0.123, "band_gap_with_spin_orbit_eV": 0.0, "states_at_fermi_level_with_spin_orbit_per_eV_per_atom": 0.23, "dimensions_of_bonding": 3, "is_polar": false, "nearest_neighbours_Å": {"Pt–B": 2.24, "Pt–Ag": 2.74}, "neighbours": {"Pt1": "4 B at 2.26 Å, 1 Ag at 2.74 Å and 8 Pt (2 at 2.79, 2 at 2.86 and 4 at 2.96 Å)", "Pt2": "3 B (2 at 2.24 and 1 at 2.25 Å), 4 Ag (2 at 2.79 and 2 at 2.82 Å) and 6 Pt (2 at 2.86, 2 at 2.96 and 2 at 2.98 Å)", "Ag": "9 Pt (1 at 2.74, 4 at 2.79 and 4 at 2.82 Å), 2 B at 2.76 Å and 2 Ag at 2.86 Å", "B1": "6 Pt at 2.24 Å and 3 Ag at 2.76 Å", "B2": "6 Pt (2 at 2.25 and 4 at 2.26 Å) [BPt₆ trigonal prism]"}, "lowest_mixture_of_other_formulas": [{"formula": "Pt3AgB", "space_group": "C2/m", "share_of_atoms": 0.882, "formation_energy_eV_per_atom": -0.258, "structure_is_from": "OQMD"}, {"formula": "B", "share_of_atoms": 0.118}], "energy_above_that_mixture_meV_per_atom": 78}, "notes_on_the_results": {"notes": ["No lower state came from starting with parallel spins."]}, "run_times": {"relaxation_and_ground_state": ["The learned potential PET-MAD, first guess at the structure, which DFT may not use (17 atoms): 10 s on 4 vCPUs (AMD EPYC).", "Our DFT code, r²SCAN single point, 5 runs (17 atoms): from 23 s (192 k-points, light settings) to 57 s (459 k-points) on 4 vCPUs (Intel Xeon), summing to 3.5 min.", "Our DFT code, r²SCAN relaxation (17 atoms, 208 k-points, 6 steps): 23 s on 16 vCPUs (Intel Xeon).", "Our DFT code, r²SCAN single point with band energies (17 atoms, 350 k-points, bands at 120 k-points): 42 s on 16 vCPUs (Intel Xeon).", "Our DFT code, r²SCAN single point with density of states (17 atoms, 90 k-points, 720-point k-mesh for the density of states): 11 s on 16 vCPUs (AMD EPYC).", "Our DFT code, r²SCAN+SOC single point with density of states (17 atoms, 90 k-points, 720-point k-mesh for the density of states): 49 s on 16 vCPUs (Intel Xeon).", "Together these used 48 vCPU-minutes."]}}